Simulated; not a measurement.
{"material": "P6₃/m Si₃N₄(10-10) on P6₃mc MoN(10-11)", "what": "A dielectric film's permittivity, and the inverse capacitance of its ideal interface, calculated in r²SCAN+rVV10", "check_against_measurements": "The interface capacitance from this method failed its check against measurements, so it is only an ideal, abrupt interface's and shouldn't be taken for a real device's. On six measured capacitors it did worse than guessing, being about 60 m²/F too low for two of amorphous Al₂O₃, for which sapphire stood in, and from 7 too low to 9 too high for the others. The permittivities were far better than guessing, but also missed the bars that were set beforehand: the static one through a few crystals with soft modes, and the electronic one narrowly.", "cell": {"method": "Both lattices are from r²SCAN+rVV10 in VASP, and the electrode is strained to fit the film. This is the pair's smallest fit, whose faces needn't be those that would grow. The learned potential PET-MAD, with D3's dispersion, relaxed 32 placings and chose the endings and how the two lie. r²SCAN+rVV10 in our DFT code then relaxed the stack to 0.01 eV/Å, within any symmetry that it nearly had, and with the electrode's last 3 Å held where that potential left it. The DFT runs have no spin. It wasn't searched for unstable modes, and nothing tests whether the two would react.", "film": {"bulk_lattice_lengths_A": [7.597, 7.597, 2.903], "atoms": 112, "thickness_between_outer_atoms_A": 24.3, "plane_at_the_interface_before_relaxing": "3 N and 2 Si"}, "electrode": {"bulk_lattice_lengths_A": [5.733, 5.733, 5.637], "atoms": 48, "thickness_between_outer_atoms_A": 10.0, "plane_at_the_interface_before_relaxing": "4 Mo and 2 N", "strain_in_the_plane": "+1.3% and +1.1%"}, "shortest_distance_across": "1.77 Å, from the electrode's N to the film's Si"}, "with_frozen_ions": {"method": "r²SCAN+rVV10, with electrons and then holes drawn in by a charged sheet over the film. The ions are frozen.", "program": "our DFT code", "no_value": "The gate changed the filling of the film's own levels by more than our limit, which is 2% of the added carriers, with both electrons and holes. That says nothing of a real stack's leakage, since this functional's gaps are too narrow and the levels may belong to the film's cut faces."}, "bulk_crystal": {"method": "The dielectric response of the film's bulk crystal in r²SCAN+rVV10, along the film's normal, at 0 K and in a fixed cell", "program": "our DFT code", "known_error": "Against measurements, the electronic value was 5% too high on average (41 crystals). The static one was a median of 5% off (43), but up to 60% too high where a mode is soft, and over three times too high in rutile.", "pressure_at_this_lattice_GPa": 0.1, "static_permittivity": 7.77, "electronic_permittivity": 4.01}, "structure": {"about": "As relaxed above. The first 112 atoms are the film's.", "cell_in_the_plane_A": [[-5.805, 0.0], [-2.903, -7.597]], "symbols": "Si N N N Si Si N N Si Si N N N Si Si N N N Si Si N N Si Si N N N Si Si N N N Si Si N N Si Si N N N Si Si N N N Si Si N N Si Si N N N Si Si N N N Si Si N N Si Si N N N Si Si N N N Si Si N N Si Si N N N Si Si N N N Si Si N N Si Si N N N Si Si N N N Si Si N N Si Si N N N Si N N Mo Mo Mo Mo N N N N Mo Mo Mo Mo N N N N Mo Mo Mo Mo N N N N Mo Mo Mo Mo N N N N Mo Mo Mo Mo N N N N Mo Mo Mo Mo N N", "positions_A": "-5.11 -4.30 41.21; -3.67 -0.17 41.73; -3.64 -4.94 41.79; -5.11 -2.63 41.18; -3.68 -1.60 40.96; -3.61 -6.45 40.81; -5.11 -5.85 39.90; -3.66 -1.37 39.23; -5.11 -1.29 38.31; -5.11 -5.84 38.07; -3.65 -5.03 37.62; -5.11 -2.67 37.28; -5.11 -7.43 37.38; -3.66 -3.48 36.82; -5.11 -0.08 35.61; -3.66 -3.69 35.11; -3.65 -0.89 35.13; -5.11 -6.10 34.91; -3.66 -5.28 34.44; -3.66 -2.29 34.09; -5.11 -2.25 33.15; -3.66 -5.09 32.72; -5.11 -5.06 31.77; -5.11 -2.08 31.41; -3.66 -1.25 30.96; -5.11 -6.45 30.75; -5.11 -3.67 30.74; -3.66 -7.26 30.26; -5.11 -3.89 29.02; -3.66 0.13 28.54; -3.66 -4.70 28.52; -5.11 -2.30 28.33; -3.66 -1.47 27.88; -3.66 -6.10 27.49; -5.11 -6.08 26.54; -3.66 -1.28 26.16; -5.11 -1.26 25.22; -5.11 -5.90 24.81; -3.66 -5.05 24.38; -5.11 -2.66 24.21; -5.11 -7.50 24.15; -3.66 -3.45 23.70; -5.11 -0.13 22.43; -3.66 -3.64 21.99; -3.66 -0.91 21.87; -5.11 -6.09 21.86; -3.66 -5.26 21.42; -3.66 -2.33 20.83; -5.11 -2.34 19.85; -3.66 -5.06 19.73; -5.11 -5.20 18.82; -5.11 -2.50 18.08; -3.66 -1.58 17.52; -5.11 -6.88 18.31; -5.11 -4.11 17.53; -3.66 -7.38 17.55; -2.21 -4.12 41.69; -0.75 -0.17 41.73; -6.58 -4.94 41.79; -2.21 -2.54 41.31; -0.74 -1.60 40.96; -6.62 -6.45 40.81; -8.02 -6.15 39.77; -0.77 -1.37 39.23; -2.21 -1.29 38.31; -8.02 -5.90 38.05; -6.57 -5.03 37.62; -2.21 -2.65 37.26; -8.02 -7.47 37.32; -6.57 -3.48 36.82; -2.21 -0.07 35.64; -6.56 -3.69 35.11; -0.77 -0.89 35.13; -8.02 -6.10 34.90; -6.56 -5.28 34.44; -6.57 -2.29 34.09; -2.21 -2.26 33.14; -6.56 -5.09 32.72; -2.21 -5.06 31.77; -2.21 -2.08 31.41; -0.76 -1.25 30.96; -8.01 -6.46 30.76; -2.21 -3.68 30.74; -6.56 -7.26 30.26; -2.21 -3.89 29.02; -0.76 0.13 28.54; -6.56 -4.70 28.52; -2.21 -2.30 28.33; -0.76 -1.47 27.88; -6.56 -6.10 27.49; -8.01 -6.08 26.54; -0.76 -1.28 26.16; -2.21 -1.26 25.22; -8.01 -5.90 24.81; -6.56 -5.05 24.38; -2.21 -2.66 24.21; -8.01 -7.50 24.15; -6.56 -3.45 23.70; -2.21 -0.13 22.43; -6.56 -3.64 21.99; -0.76 -0.91 21.87; -8.01 -6.09 21.86; -6.56 -5.26 21.42; -6.56 -2.33 20.83; -2.21 -2.34 19.85; -6.56 -5.07 19.73; -2.21 -5.20 18.82; -2.21 -2.50 18.08; -0.75 -1.58 17.52; -8.01 -6.88 18.31; -2.20 -4.10 17.53; -6.56 -7.38 17.56; -2.19 -4.26 6.00; -5.11 -4.27 6.03; -6.56 -5.67 6.43; -2.17 -2.03 6.42; -5.12 -2.02 6.43; -3.65 -5.68 6.46; -7.99 -7.47 6.54; -5.09 -7.45 6.50; -3.64 -2.57 7.82; -6.54 -2.62 7.87; -0.77 -0.48 7.94; -5.00 -4.24 8.15; -2.26 -4.26 8.10; -3.60 -0.45 7.96; -6.53 -5.80 8.41; -3.64 -5.91 8.51; -5.09 -0.76 9.59; -2.20 -0.82 9.61; -3.74 -2.38 10.06; -7.91 -6.20 10.08; -5.19 -6.20 10.10; -6.46 -2.38 10.06; -5.11 -4.07 10.33; -2.19 -4.00 10.26; -3.64 -6.78 11.58; -6.56 -6.86 11.64; -6.62 -4.68 11.75; -2.11 -0.88 11.73; -5.20 -0.86 11.74; -3.57 -4.68 11.74; -3.65 -2.42 12.17; -6.56 -2.50 12.19; -5.10 -5.02 13.34; -2.20 -5.03 13.40; -3.69 -6.54 13.85; -5.10 -2.78 13.78; -2.21 -2.80 13.77; -6.53 -6.53 13.86; -2.19 -0.63 13.96; -5.12 -0.62 13.96; -6.56 -3.42 15.12; -3.65 -3.43 15.12; -3.66 -1.36 15.30; -2.19 -5.06 15.49; -5.12 -5.04 15.49; -0.75 -1.37 15.30; -3.66 -6.58 15.97; -6.56 -6.60 15.98"}, "run_times": ["structure search with the learned potential PET-MAD and D3 (160 atoms): 459 s on 16 vCPUs (AMD EPYC).", "r²SCAN+rVV10 relaxation of the stack in our DFT code (160 atoms): 654 s on 32 vCPUs (AMD EPYC).", "r²SCAN+rVV10 gating of the stack with frozen ions in our DFT code, 2 runs (160 atoms): 690 to 716 s each on 16 vCPUs (AMD EPYC).", "r²SCAN+rVV10 dielectric response of the bulk crystal in our DFT code (14 atoms): 41 s on 16 vCPUs (AMD EPYC)."]}